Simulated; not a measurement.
{"formula": "KNaHgS2", "space_group": "Cmme", "property": "spin–orbit splittings at the band edges", "method": {"name": "r²SCAN with spin–orbit coupling", "program": "dft", "known_error": "In our tests on 11 semiconductors with no atom heavier than tellurium, r²SCAN's split-off energies were typically 5% under the measured ones (in Carrier and Wei, arXiv:cond-mat/0403409), while its gaps are usually too narrow, and its spin splittings have had only one test against measurement (Sakano et al., arXiv:1205.3005)."}, "notes": ["The bands, and so the gap, were made self-consistent with spin–orbit coupling, with no atom moved.", "The crystal has an inversion, which with time reversal keeps every level twofold, so no band's spins are split.", "Coordinates of k are in the reciprocal axes of the conventional cell.", "The remaining notes are on the crystal's structure and ground state.", "The gap in r²SCAN+rVV10 is typically 20 to 30% too narrow, by our tests."], "structure": {"cell": {"a": 6.314, "b": 14.165, "c": 5.979}, "sites": [["K", "4g", 0, 0.25, 0.2745], ["Na", "4a", 0.25, 0, 0], ["Hg", "4d", 0, 0, 0.5], ["S", "8m", 0, 0.1235, 0.7575]], "relaxed_in": "r²SCAN+rVV10", "starting_structure": "a calculated one from the Alexandria database"}, "values": {"r²SCAN_gap_without_the_coupling_eV": 2.47, "r²SCAN_gap_with_the_coupling_eV": 2.48, "valence_top_at": "zone-boundary point k = (0, 0, 0.5)", "conduction_bottom_at": "Γ", "valence_spin_splitting_meV": 0, "valence_spin_splitting_coefficient_α_eV_Å": 0, "conduction_spin_splitting_meV": 0, "conduction_spin_splitting_coefficient_α_eV_Å": 0}, "ground_state": {"method": "r²SCAN+rVV10", "program": "dft", "energy_above_hull_meV_per_atom": 30, "magnetic_order": "none"}, "notes_on_the_results": {"notes": ["Without the coupling, neither edge is a threefold level that lies clear of the other bands, so no split-off energy is given."]}, "run_times": {"this_property": ["r²SCAN single point, 2 runs (10 atoms): 15 s (36 k-points) and 21 s (160 k-points) on 4 vCPUs (Intel Xeon).", "r²SCAN single point with band energies, 2 runs (10 atoms, 36 k-points): 23 s (bands at 25 k-points) and 24 s (bands at 63 k-points) on 4 vCPUs (Intel Xeon).", "r²SCAN+SOC single point with band energies (10 atoms, 36 k-points, with a search for the band edges over many further k-points): 13 s on 16 vCPUs (Intel Xeon).", "Together these used 9.0 vCPU-minutes."]}}